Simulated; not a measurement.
{"formula": "ScFe2Pd8", "space_group": "C2/m", "property": "relaxed structure and formation energy", "method": {"name": "r²SCAN", "program": "dft", "known_error": "On magnetic metals in our tests, it missed measured formation enthalpies by 0.08 eV per atom and volumes by 2% on average. Its competing phases and elements may have used any of our builds. Put on one zero, their energies agreed within 0.13 meV per atom in nine of ten, but about one magnetic run in fifty ended in another state."}, "notes": ["A learned potential took the relaxation's first steps, and DFT finished it. No distortion of lower symmetry was looked for, except any that an order of spins or orbitals brings, so the crystal may be unstable against one.", "The hull is built from a list of measured and predicted phases of these elements, in the same method. Most of those were relaxed by a learned potential and then loosely by DFT, which in a few left the potential's cell as it was.", "In our tests the cohesive energies of 22 transition metals missed by 0.4 eV per atom on average, and a compound carries its elements' errors in proportion.", "The states at the Fermi level are averaged over about 0.1 eV.", "A label such as Pd1 counts that element's sites, in the structure's order.", "Our list of phases has no other structure of this formula, so none was compared.", "r²SCAN puts the magnetic metals Cr, Fe and Co too low in energy beside many of their compounds, so one that has been made can seem unstable, most of all where that element is among its competing phases. In our tests, the formation energies of CoSb, Co₂P, Zr₂Co, HfCo₂, FeGe, FeSi and Cr₃Si lay about 0.1 to 0.2 eV per atom above measured ones, but those of Pt's alloys with Cr or Fe (CrPt₃, FePt, FePt₃ and Fe₃Pt) lay about as far below.", "r²SCAN can give a metal moments that are too large, or that the real one lacks, and can choose the wrong order."], "values": {"formation_energy_eV_per_atom": -0.378, "energy_above_hull_meV_per_atom": 39, "cohesive_energy_eV_per_atom": 4.57, "band_gap_eV": 0.0, "states_at_fermi_level_per_eV_per_atom": 0.5, "unenhanced_sommerfeld_coefficient_mJ_per_K2_per_mol_of_atoms": 1.17, "density_g_per_cm3": 10.22, "volume_Å3_per_atom": 14.89, "magnetic_order": "ferromagnetic", "kind_of_order_is_decided_in_this_method": true, "net_moment_μB_per_formula_unit": 7.85, "dimensions_of_bonding": 3, "is_polar": false, "nearest_neighbours_Å": {"Fe–Pd": 2.6, "Sc–Pd": 2.7}, "neighbours": {"Sc": "12 Pd at 2.70 to 2.85 Å [cuboctahedron]", "Fe": "10 Pd at 2.60 to 2.77 Å and 2 Fe at 2.97 Å [cuboctahedron]", "Pd1": "3 Fe (2 at 2.65 and 1 at 2.70 Å), 8 Pd at 2.73 to 2.99 Å and 1 Sc at 2.82 Å [cuboctahedron]", "Pd2": "3 Fe (1 at 2.60 and 2 at 2.77 Å), 1 Sc at 2.70 Å and 8 Pd at 2.72 to 2.79 Å [cuboctahedron]", "Pd3": "3 Fe (2 at 2.67 and 1 at 2.68 Å), 7 Pd at 2.72 to 2.88 Å and 2 Sc at 2.85 Å [cuboctahedron]", "Pd4": "1 Fe at 2.65 Å, 9 Pd at 2.73 to 2.88 Å and 2 Sc at 2.80 Å [cuboctahedron]"}, "shortest_distances_of_other_pairs_Å": {"Sc–Fe": 3.81, "Sc–Sc": 3.98}, "lowest_mixture_of_other_formulas": [{"formula": "FePd2", "space_group": "I4/mmm", "share_of_atoms": 0.364, "formation_energy_eV_per_atom": -0.161, "structure_is_from": "Alexandria"}, {"formula": "ScPd3", "space_group": "Pm-3m", "share_of_atoms": 0.364, "formation_energy_eV_per_atom": -0.867, "structure_is_from": "the Materials Project"}, {"formula": "Fe2Pd7", "space_group": "Fmmm", "share_of_atoms": 0.273, "formation_energy_eV_per_atom": -0.157, "structure_is_by_analogy": true}], "energy_above_that_mixture_meV_per_atom": 39}, "structure": {"cell": {"a": 13.834, "b": 3.978, "c": 6.22, "beta": 106.9}, "sites": [["Sc", "2a", 0, 0, 0], ["Fe", "4i", 0.2762, 0, 0.3488], ["Pd", "4i", 0.1022, 0, 0.4642], ["Pd", "4i", 0.182, 0, 0.921], ["Pd", "4i", 0.3548, 0, 0.7974], ["Pd", "4i", 0.4553, 0, 0.2736]], "relaxed_in": "r²SCAN", "before_relaxation": {"source": "a calculated one from the Alexandria database", "space_group": "C2/m", "cell": {"a": 14.003, "b": 3.989, "c": 6.253, "beta": 106.56}, "sites": [["Sc", "2a", 0, 0, 0], ["Fe", "4i", 0.2752, 0, 0.3509], ["Pd", "4i", 0.1013, 0, 0.4634], ["Pd", "4i", 0.1823, 0, 0.9185], ["Pd", "4i", 0.3554, 0, 0.7989], ["Pd", "4i", 0.455, 0, 0.2732]]}}, "notes_on_the_results": {"notes": ["The formation energy is relative to hcp Sc (ferromagnetic in r²SCAN, unlike the real metal; the moments lower that metal by about 40 meV per Sc atom), ferromagnetic bcc Fe and fcc Pd (ferromagnetic in r²SCAN, unlike the real metal; the moments lower that metal by about 10 meV per Pd atom)."]}, "run_times": {"relaxation_and_ground_state": ["The learned potential PET-OMat, first guess at the structure, which DFT may not use (11 atoms): 7 s on 4 vCPUs (Intel Xeon).", "r²SCAN single point (11 atoms, 72 k-points, spin-polarised): 18 s on 4 vCPUs (AMD EPYC).", "r²SCAN single point, 21 runs: from 8 s (11 atoms, 336 k-points, light settings) to 2.5 min (44 atoms, 160 k-points, spin-polarised) on 16 vCPUs (AMD EPYC), summing to 13 min.", "r²SCAN relaxation, 4 runs (spin-polarised): from 19 s (11 atoms, 240 k-points, 5 steps) to 5.0 min (44 atoms, 160 k-points, 4 steps) on 16 vCPUs (AMD EPYC), summing to 6.8 min.", "r²SCAN single point with band energies (11 atoms, 640 k-points, bands at 404 k-points, spin-polarised): 41 s on 16 vCPUs (AMD EPYC).", "Together these used 5.4 vCPU-hours."]}}